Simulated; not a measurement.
{"material": "amorphous Si₈₉La₁₁ oxynitride with 21% N", "nominal_atomic_percent": {"La": 3.99, "N": 13.39, "O": 50.38, "Si": 32.24}, "how_its_cells_were_made": "The learned potential PET-MAD-S 1.6 cooled 6 melts of about 102 atoms (starting temperature 3800 to 4400 K) at 85 to 96 K/ps, with its pressure corrected to DFT's, to 45% of their starting temperature, and then to 300 K in a few ps. VASP, in r²SCAN+rVV10 without spin, then relaxed each glass's atoms and volume at 0 K. Springs kept the hot anions from pairing. So fast a quench leaves more disorder than a real glass has, and the composition may really crystallise or unmix.", "cell": "Number 2 of 6. One cell's values scatter about the glass's.", "atoms_in_the_cell": {"La": 4, "N": 14, "O": 53, "Si": 34}, "structure": {"method": "A learned potential's quench, last relaxed in r²SCAN+rVV10 by our DFT code.", "cubic_cell_side_angstrom": 11.3, "positions_angstrom": {"La": [[9.46, 9.38, 3.29], [1.8, 1.47, 11.04], [8.96, 5.23, 10.21], [6.43, 6.81, 3.35]], "N": [[5.83, 0.23, 4.27], [4.53, 0.36, 10.73], [7.41, 2.47, 3.38], [1.55, 1.45, 4.04], [0.87, 9.3, 8.83], [7.31, 4.29, 0.95], [6.35, 7.83, 1.0], [8.54, 9.76, 0.89], [8.86, 4.8, 3.31], [8.65, 1.59, 8.01], [9.47, 2.77, 10.45], [10.23, 5.55, 0.89], [7.69, 10.78, 6.13], [3.29, 1.88, 1.74]], "O": [[6.25, 0.3, 8.37], [11.13, 1.6, 6.35], [11.09, 9.54, 0.95], [10.15, 1.34, 4.09], [2.6, 9.75, 6.8], [4.07, 5.4, 8.32], [4.19, 7.16, 10.4], [7.14, 3.37, 9.64], [5.87, 5.29, 10.29], [10.53, 0.67, 0.59], [10.83, 3.35, 8.18], [1.74, 8.08, 1.51], [8.82, 7.35, 2.49], [5.94, 0.95, 1.6], [2.06, 10.34, 11.1], [8.05, 7.69, 10.27], [1.47, 5.07, 7.82], [6.46, 9.78, 10.38], [10.92, 6.08, 3.54], [9.16, 8.29, 5.97], [1.88, 2.99, 9.48], [5.09, 9.5, 5.73], [4.1, 9.21, 0.59], [9.34, 2.55, 1.9], [2.93, 10.4, 4.36], [7.83, 9.12, 8.08], [3.6, 9.55, 9.17], [10.08, 10.36, 7.32], [2.37, 6.45, 3.52], [4.29, 2.32, 4.35], [1.76, 10.77, 2.17], [8.17, 0.2, 2.9], [11.11, 3.65, 4.7], [0.24, 4.94, 10.12], [1.73, 5.47, 1.07], [7.14, 9.09, 4.04], [0.3, 3.15, 0.76], [0.17, 10.25, 4.14], [6.33, 1.87, 6.31], [4.06, 0.54, 6.28], [5.07, 2.89, 11.3], [7.28, 6.51, 5.49], [6.01, 7.21, 8.53], [7.38, 0.96, 10.52], [4.01, 6.77, 1.61], [2.53, 3.93, 3.64], [3.01, 5.52, 5.86], [9.77, 5.61, 5.89], [2.64, 7.43, 7.8], [8.5, 6.6, 7.94], [4.8, 5.36, 3.92], [11.3, 0.77, 8.77], [9.89, 10.29, 9.9]], "Si": [[8.62, 6.72, 6.26], [0.37, 4.84, 0.47], [10.44, 1.8, 7.8], [6.28, 3.89, 10.98], [3.26, 5.27, 4.27], [2.42, 6.68, 1.94], [9.89, 10.38, 0.19], [2.33, 8.98, 8.2], [1.39, 9.6, 1.13], [4.77, 7.73, 0.53], [8.9, 1.61, 3.21], [10.19, 4.95, 4.48], [10.19, 2.26, 0.5], [6.15, 0.02, 9.98], [7.27, 0.83, 7.19], [8.75, 9.63, 6.85], [0.85, 4.03, 8.86], [2.94, 2.37, 3.36], [1.53, 10.99, 3.78], [6.64, 0.94, 3.02], [6.45, 10.12, 5.04], [3.66, 10.13, 10.66], [7.38, 8.82, 0.14], [9.72, 6.04, 2.39], [4.98, 6.25, 9.34], [11.0, 10.4, 8.69], [4.65, 1.53, 0.82], [8.19, 2.09, 9.64], [3.67, 10.33, 5.8], [7.52, 7.71, 8.73], [5.1, 1.36, 5.35], [2.8, 5.89, 7.4], [7.95, 3.74, 2.35], [0.14, 2.06, 4.83]]}}, "density": {"method": "The volume that VASP's r²SCAN+rVV10 gave after the learned potential's quench.", "known_error": "It was 4% from the measured density (root mean square) in 45 oxide glasses and dense films.", "g_per_cm3": 2.94}, "thermal_conductivity": {"method": "Calculated by the harmonic theory of Allen and Feldman, in r²SCAN+rVV10 without spin, by our plane-wave PAW DFT code. That relaxed the cell's atoms again at its volume, to 0.003 eV/Å, and found its force constants by perturbation theory, at 500 eV and Γ. They were interpolated to 4×4×4 wavevectors, with the long-ranged forces of the Born charges. A mode's diffusivity sums its couplings to the others by the heat flux, and we gave that sum's delta function a Gaussian's standard deviation of 1.5 meV, which is four spacings of the lower half of the modes. The modes have Bose–Einstein statistics, and the structure is frozen at every temperature. Anharmonicity, the long free paths of sound waves, any electrons' heat and a film's interfaces are left out.", "known_error": "It usually reads low, and it failed its check on films. For about 55 bulk oxide glasses at room temperature, it gave a median 0.8 of the measured value, and 0.65 to 1.1 for eight in ten. About a quarter of those were measured as diffusivities, which we multiplied by our own heat capacities. For 19 oxide and nitride films the median was 0.8 too, but that range was 0.5 to 1.6, and it predicted the changes between one laboratory's films no better than assuming none. In–Zn and In–Ga–Zn oxides read 0.45 to 0.75, and no oxide of Hf or Zr could be checked. Other temperatures are nearly unchecked, and the cold values can be much lower still, as Si₃N₄'s was at 100 K.", "at_300_k_w_per_m_k": 0.87, "along_x_y_and_z_at_300_k_w_per_m_k": [0.891, 0.806, 0.914], "by_temperature_w_per_m_k": {"100 K": 0.395, "150 K": 0.573, "200 K": 0.702, "250 K": 0.798, "300 K": 0.87, "400 K": 0.969, "500 K": 1.03, "600 K": 1.07}}, "dielectric_response": {"method": "Perturbation theory in r²SCAN+rVV10 by our DFT code, on a shifted 2×2×2 mesh, with the ions' part from the harmonic modes at Γ. One soft mode can dominate that part in a cell.", "known_error": "These weren't themselves checked against measurements. In 356 oxide cells both constants were a median 2% above those of a method in VASP, whose static constant erred by about 25% against measured oxides. That one was 1.6 to 1.8 times too high for five of nine films with much La or Zr, and only 0.4 to 0.6 of the four highest measured constants, those of Nb₂O₅, SrTa₂O₆, LaLuO₃ and a bismuth borate.", "electronic_dielectric_constant": 2.74, "static_dielectric_constant": 6.25, "mean_born_charges_e": {"La": 3.83, "N": -2.09, "O": -1.81, "Si": 3.23}}, "run_times": ["r²SCAN+rVV10 relaxation, perturbation theory with a field and Allen–Feldman sums in our DFT code (105 atoms): 591 s on 16 vCPUs (AMD EPYC)."]}